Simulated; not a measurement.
{"formula": "Ta2Te2Se", "space_group": "C2/m", "property": "Bader charges", "method": {"name": "r²SCAN+rVV10, with Bader's analysis of the density", "program": "our DFT code", "known_error": "In our tests on over 100 crystals, our DFT code's and VASP's mean charges of an element differed by 0.01 e in the median, and by about 0.3 e at most, in perchlorates, where our DFT code's match a calculation with all the electrons."}, "notes": ["Sites are numbered by element in the order of the structure's list, and are given only where an element's atoms differ by 0.05 e or more.", "A Bader charge is not an oxidation state: in a salt it's usually smaller, and in an alloy it also counts how the atoms share the space.", "Our own script averages the atoms' charges, and gives any maximum of the density on a bond between two like atoms of a non-metal or metalloid to those atoms.", "Electrons between the atoms, as in an electride, count as an atom's unless the density has a maximum there.", "The values leave out spin–orbit coupling."], "caution": "The crystal's structure or ground state is in some doubt; see the notes after the results.", "values": {"mean_charges_e": {"Ta": 0.98, "Te": -0.56, "Se": -0.84}, "charges_of_unlike_sites_e": {"Ta1": 1.19, "Ta2": 0.78, "Te1": -0.59, "Te2": -0.53}, "mean_basin_volumes_Å3": {"Ta": 15.7, "Te": 33.6, "Se": 27.5}}, "structure": {"cell": {"a": 15.159, "b": 3.311, "c": 11.813, "beta": 121.73}, "sites": [["Ta", "4i", 0.0791, 0, 0.1381], ["Ta", "4i", 0.2745, 0, 0.6131], ["Te", "4i", 0.0708, 0, 0.3722], ["Te", "4i", 0.2962, 0, 0.2592], ["Se", "4i", 0.4144, 0, 0.0381]], "relaxed_in": "r²SCAN+rVV10", "starting_structure": "a calculated one from the Open Quantum Materials Database"}, "ground_state": {"method": "r²SCAN+rVV10", "program": "our DFT code", "energy_above_hull_meV_per_atom": 45, "magnetic_order": "none"}, "notes_on_the_results": {"notes": ["The remaining notes are on the crystal's structure and ground state.", "The crystal lies 45 meV per atom above another structure of this formula, one from OQMD in space group C2/m too but with its atoms arranged differently."]}, "run_times": {"this_property": ["Our DFT code, r²SCAN+rVV10 single point with Bader charges (10 atoms, 400 k-points): 23 s on 16 vCPUs (Intel Xeon)."]}}